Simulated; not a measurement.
{"formula": "NaIr(SO4)2", "space_group": "C2/m", "property": "Mössbauer parameters", "of": {"nucleus": "193Ir"}, "method": {"name": "r²SCAN", "program": "dft", "known_error": "These runs use's own PAW data, which differ from the ground state's."}, "notes": ["Spin–orbit coupling is left out, which can move the gradients at and beside Ir. In our tests it moved some heavy elements' by next to nothing, and Bi's in Bi₂Se₃ by over half.", "The remaining notes are on the crystal's structure and ground state.", "In our tests on compounds of Rh, Ir, Pd, Pt or Au with oxygen or a halogen, the gap in r²SCAN was typically 30 to 50% narrower than HSE06's, which may itself be too wide."], "structure": {"cell": {"a": 7.971, "b": 5.18, "c": 7.118, "beta": 91.95}, "sites": [["Na", "2a", 0, 0, 0], ["Ir", "2c", 0, 0, 0.5], ["S", "4i", 0.3615, 0, 0.7176], ["O", "4i", 0.2541, 0, 0.5435], ["O", "4i", 0.2769, 0, 0.8925], ["O", "8j", 0.0263, 0.2652, 0.2878]], "relaxed_in": "r²SCAN", "starting_structure": "a calculated one, made by putting other elements into a structure from the Materials Project or the Crystallography Open Database and relaxing it with the learned potential PET-OMat"}, "values": {"sites": {"Ir": {"isomer_shift_mm_per_s": -2.85, "quadrupole_splitting_mm_per_s": 0.78, "Vzz_1e21_V_per_m2": 4.9, "asymmetry": 0.45, "Vzz_axis": "at 62° to its shortest bond (to O)"}}}, "ground_state": {"method": "r²SCAN", "program": "dft", "energy_above_hull_meV_per_atom": 0, "magnetic_order": "none"}, "notes_on_the_results": {"notes": ["The parameters are for atoms at rest. Velocities are for the γ ray of 73 keV. The splitting has the sign of eQVzz, for the ground level's tabulated quadrupole moment Q of +751 mb (Stone, IAEA, INDC(NDS)-0833, 2021).", "By Löwdin's projections in the DFT code, Ir's d orbitals hold 7.26 electrons, and dxy + dx²−y² − (dxz + dyz)/2 − dz² is +0.03, with z along the axis of Vzz. These counts move charge from anions to cations, so they compare only between sites with like neighbours, and to about 0.03 electron. A positive imbalance makes Vzz more positive, but uneven p orbitals, which aren't counted, often outweigh it.", "The isomer shift is against Ir metal, from the density at the nucleus by a straight line that is fitted to the measured shifts of 7 sites. So few sites make the known error itself unsure, and five of them are complex ions, which we calculated in salts of our own choice."]}, "run_times": {"this_property": ["r²SCAN single point with electric field gradients (12 atoms, 288 k-points): 17 s on 4 vCPUs (Intel Xeon).", "r²SCAN single point (12 atoms, 288 k-points): 25 s on 4 vCPUs (Intel Xeon).", "Together these used 2.8 vCPU-minutes."]}}